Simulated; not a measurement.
{"formula": "KLaGeSe4", "space_group": "P2_1", "property": "second-order optical susceptibility", "method": {"name": "r²SCAN perturbation theory to third order, for the electrons at low frequency with the ions held, on the structure from r²SCAN+rVV10", "program": "The DFT code, with our own scripts for the figures over directions", "known_error": "In our tests on 17 crystals with gaps over 1.5 eV in r²SCAN, a main entry was typically 15% from the one measured with infrared light and at worst 3 times it, in NaNO₂, and small entries were far rougher."}, "notes": ["The response has local fields but no excitons, and keeps r²SCAN's own gap, which is about 2.0 eV on its k-mesh, though a mesh can miss the band edges.", "d is half of χ⁽²⁾, in Voigt's notation with x along a, y along b and z normal to both. Symmetry, and Kleinman's at low frequency, gives the entries that aren't listed, and all change sign in the inverted crystal.", "A powder's d is Kurtz and Perry's root mean square over orientations, which ignores phase matching. The largest d is a size, without its sign.", "Miller's ratio is the powder's d over the cube of the mean linear susceptibility.", "The remaining notes are on the crystal's structure and ground state.", "The gap in r²SCAN+rVV10 is typically 20 to 30% too narrow, by our tests."], "structure": {"cell": {"a": 6.903, "b": 7.039, "c": 8.914, "beta": 107.88}, "sites": [["K", "2a", 0.2432, 0, 0.4375], ["La", "2a", 0.2673, 0.0075, 0.9447], ["Ge", "2a", 0.2837, 0.4773, 0.1867], ["Se", "2a", 0.0844, 0.4312, 0.9218], ["Se", "2a", 0.0863, 0.4733, 0.3558], ["Se", "2a", 0.4707, 0.7332, 0.7632], ["Se", "2a", 0.4889, 0.7506, 0.2236]], "relaxed_in": "r²SCAN+rVV10", "starting_structure": "a calculated one from the Materials Project"}, "values": {"powder_d_pm_per_V": 8.44, "largest_d_with_pump_and_harmonic_polarised_alike_pm_per_V": 20.3, "light_polarised_for_that_d": "along b", "d_pm_per_V": {"d22": 20.3, "d16": -4.77, "d23": -3.98, "d14": -0.25}, "refractive_indices_for_light_polarised": {"at θ = 3° from z and φ = 0° from x": 2.097, "along b": 2.407, "at θ = 87° from z and φ = 180° from x": 2.417}, "miller_ratio_pm_per_V": 0.103}, "ground_state": {"method": "r²SCAN+rVV10", "program": "dft", "energy_above_hull_meV_per_atom": 0, "magnetic_order": "none"}, "run_times": {"this_property": ["r²SCAN DFPT Raman tensors and χ⁽²⁾ with their ground state (14 atoms, 48 k-points, 210-point k-mesh for the density and further k-points of its own for the field's response): 40 min on 16 vCPUs (Intel Xeon)."]}}